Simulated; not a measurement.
{"formula": "SrPdPtO6", "space_group": "P312", "property": "band gap", "method": {"name": "HSE06, without phonons or spin–orbit coupling", "program": "dft", "known_error": "In our one test on a magnet of a 4d or 5d metal HSE06's gap was about 2 eV wider than the measured one, and in 44 magnetic insulators of 3d metals it missed by 0.7 eV on average."}, "notes": ["Whether the gap is direct is judged in the zone of the magnetic cell, which is twice as large as the crystal's primitive cell and folds its bands.", "HSE06 with spin–orbit coupling isn't set up here for magnets.", "Spin–orbit coupling, which is left out, may change this gap.", "The remaining notes are on the crystal's structure and ground state.", "The magnetic orders were compared without spin–orbit coupling, which is strong on Pt, and can change which is lowest.", "r²SCAN can choose the wrong magnetic order, or give one to a crystal that really has none."], "caution": "Some of these results are doubtful; see the notes after them.", "values": {"band_gap_eV": 1.01, "gap_type": "indirect", "least_direct_gap_eV": 1.09, "band_gap_with_spin_orbit_eV": null, "sizes_of_the_largest_moments_within_atomic_spheres_μB": {"Pt": 0.54, "O": 0.18}}, "structure": {"cell": {"a": 5.203, "c": 5.373}, "sites": [["Sr", "1a", 0, 0, 0], ["Pd", "1d", "1/3", "2/3", 0.5], ["Pt", "1f", "2/3", "1/3", 0.5], ["O", "6l", 0.3747, 0.0034, 0.7018]], "relaxed_in": "r²SCAN", "starting_structure": "a calculated one from the Alexandria database"}, "ground_state": {"method": "r²SCAN", "program": "dft", "energy_above_hull_meV_per_atom": 82, "band_gap_eV": 0.18, "band_gap_with_spin_orbit_eV": 0.0, "magnetic_order": "antiferromagnetic"}, "notes_on_the_results": {"notes": ["HSE06 can hold up moments and open a false gap in a compound of a 4d or 5d metal that is really a metal, as many ruthenates and molybdates are."]}, "run_times": {"this_property": ["HSE06 single point (18 atoms, 32 k-points, spin-polarised): 29 s on 16 vCPUs (AMD EPYC).", "HSE06 single point with band energies (18 atoms, 32 k-points, bands at 6 k-points, spin-polarised): 76 s on 16 vCPUs (AMD EPYC).", "Together these used 28 vCPU-minutes."]}}